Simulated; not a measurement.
{"formula": "Sc3TaNb2C6", "space_group": "C2/m", "property": "Bader charges", "method": {"name": "r²SCAN, with Bader's analysis of the density", "program": "our DFT code", "known_error": "In our tests on over 100 crystals, our DFT code's and VASP's mean charges of an element differed by 0.01 e in the median, and by about 0.3 e at most, in perchlorates, where our DFT code's match a calculation with all the electrons."}, "notes": ["A Bader charge is not an oxidation state: in a salt it's usually smaller, and in an alloy it also counts how the atoms share the space.", "Our own script averages the atoms' charges, and gives any maximum of the density on a bond between two like atoms of a non-metal or metalloid to those atoms.", "Electrons between the atoms, as in an electride, count as an atom's unless the density has a maximum there.", "The values leave out spin–orbit coupling."], "structure": {"cell": {"a": 5.541, "b": 9.599, "c": 5.614, "beta": 109.25}, "sites": [["Sc", "2a", 0, 0, 0], ["Sc", "4g", 0, 0.3329, 0], ["Ta", "2d", 0, 0.5, 0.5], ["Nb", "4h", 0, 0.1666, 0.5], ["C", "4i", 0.2463, 0, 0.7349], ["C", "8j", 0.2443, 0.334, 0.735]], "relaxed_in": "r²SCAN", "starting_structure": "a calculated one from the Alexandria database"}, "values": {"mean_charges_e": {"Sc": 1.72, "Ta": 2.09, "Nb": 1.95, "C": -1.86}, "mean_basin_volumes_Å3": {"Sc": 9.0, "Ta": 10.9, "Nb": 10.9, "C": 13.6}}, "ground_state": {"method": "r²SCAN", "program": "our DFT code", "energy_above_hull_meV_per_atom": 1, "magnetic_order": "none"}, "run_times": {"this_property": ["Our DFT code, r²SCAN single point with Bader charges (12 atoms, 648 k-points): 13 s on 16 vCPUs (AMD EPYC)."]}}